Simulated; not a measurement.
{"formula": "Ca2PtAl3", "space_group": "R-3m", "property": "plasma frequency and Fermi velocity", "method": {"name": "r²SCAN", "program": "The DFT code and BoltzTraP2 26.3.1", "known_error": "In our tests on 28 metals, its plasma frequencies missed the measured ones by 13% in the median and were mostly too high, most of all in the magnets Fe and FeSn, at 1.7 and 2.6 times the measured."}, "notes": ["BoltzTraP2 interpolated the bands from 1313 irreducible k-points. The sums over the Fermi surface are at 300 K, without spin–orbit coupling. The plasma frequency is Drude's, unscreened. All electrons are taken to have one mean free path λ, which isn't calculated. Correlations that make electrons heavier are left out."], "values": {"plasma_frequency_eV": 5.13, "rms_fermi_velocity_1e5_m_per_s": 7.11, "resistivity_times_mean_free_path_1e-16_ohm_m2": 13.9, "lowest_plasma_frequency_eV": 4.97, "highest_plasma_frequency_eV": 5.2, "resistivity_times_mean_free_path_along_best_axis_1e-16_ohm_m2": 13.3, "resistivity_times_mean_free_path_along_worst_axis_1e-16_ohm_m2": 15.0}, "structure": {"cell": {"a": 5.515, "c": 13.459}, "sites": [["Ca", "6c", 0, 0, 0.3733], ["Pt", "3a", 0, 0, 0], ["Al", "9d", 0.5, 0, 0.5]], "relaxed_in": "r²SCAN", "starting_structure": "a calculated one from the Alexandria database"}, "ground_state": {"method": "r²SCAN", "program": "dft", "energy_above_hull_meV_per_atom": 66, "magnetic_order": "none"}, "notes_on_the_results": {"notes": ["The plasma frequency is 5.20 eV in the ab plane and 4.97 along c, with a root mean square of 5.13. On their own k-mesh, these sums have 0.39 states per eV and atom at the Fermi level.", "The resistivity times λ is 13.3 × 10⁻¹⁶ Ω m² in the ab plane and 15.0 along c, with a harmonic mean of 13.9.", "The remaining notes are on the crystal's structure and ground state.", "The crystal lies 66 meV per atom above another structure of this formula, one from Alexandria in space group P6_3/mmc."]}, "run_times": {"this_property": ["r²SCAN single point with band energies, 2 runs (6 atoms, 7×7×7 k-mesh): 12 s (bands at 189 k-points) and 15 s (bands at 77 k-points) on 4 vCPUs (Intel Xeon).", "r²SCAN single point with band energies, 5 runs (6 atoms, 7×7×7 k-mesh): from 5 s (bands at 489 k-points) to 21 s (bands at 1,313 k-points) on 16 vCPUs, summing to 45 s.", "BoltzTraP2, band interpolation and Boltzmann transport, 4 runs (6 atoms, 5 bands): from 7 s (189 irreducible k-points) to 13 s (1,313 irreducible k-points) on 4 vCPUs (AMD EPYC), summing to 36 s.", "Together these used 16 vCPU-minutes."]}}